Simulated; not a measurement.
{"formula": "Li4MnHfO6", "space_group": "C2", "property": "refractive index and optical absorption", "method": {"name": "r²SCAN+U by independent particles, moved to HSE06's gap, without excitons, local fields, phonons or spin–orbit coupling", "program": "dft", "known_error": "We have no test on magnets, and in our tests on 54 other crystals with direct gaps over 1.2 eV, it missed the refractive index measured below the gap by 3% on average."}, "notes": ["In a magnet one shift for all transitions is crude, and those within an ion's own shell, which colour many such crystals, are missing.", "The onsets share the error of HSE06's gap. In our tests on 44 magnetic insulators of 3d metals, HSE06 missed the measured gap, mostly an edge of absorption, by 0.7 eV on average, and was usually too wide.", "Coordinates of k are in the reciprocal axes of the conventional cell.", "The remaining notes are on the crystal's structure and ground state.", "In our tests on oxides, the gap in r²SCAN with a U missed measured ones by 0.5 eV on average, and was about as often too wide as too narrow.", "r²SCAN+U can choose the wrong magnetic order, or give one to a crystal that really has none."], "caution": "The crystal's structure or ground state is in some doubt; see the notes after the results.", "structure": {"cell": {"a": 5.123, "b": 8.957, "c": 5.085, "beta": 108.61}, "sites": [["Li", "2a", 0, 0, 0], ["Li", "2a", 0, 0.2999, 0], ["Li", "2a", 0, 0.6795, 0], ["Li", "2b", 0, 0.8291, 0.5], ["Mn", "2b", 0, 0.162, 0.5], ["Hf", "2b", 0, 0.4946, 0.5], ["O", "4c", 0.2198, 0.3191, 0.7324], ["O", "4c", 0.2353, 0.1574, 0.2727], ["O", "4c", 0.2324, 0.0141, 0.7292]], "relaxed_in": "r²SCAN+U (U = 1.7 eV on Mn)", "starting_structure": "a calculated one from the Open Quantum Materials Database"}, "values": {"refractive_index_at_long_wavelengths": 2.03, "electronic_permittivity": 4.12, "refractive_index_at_589_nm": 2.09, "refractive_index_at_589_nm_by_polarisation": {"perpendicular to the ab plane": 2.02, "along a": 2.12, "along b": 2.13}, "birefringence_at_long_wavelengths": 0.093, "birefringence_at_589_nm": 0.107, "abbe_number": 23, "onset_of_direct_absorption_at_1_per_μm_eV": 4.34, "onset_above_band_gap_eV": 0.32, "onset_of_direct_absorption_at_10_per_μm_eV": 4.44, "direct_absorption_at_589_nm_per_μm": 0, "efficiency_of_an_ideal_solar_cell_0.5_μm_thick_by_direct_absorption_percent": 0.0}, "ground_state": {"method": "r²SCAN+U", "program": "dft", "energy_above_hull_meV_per_atom": 31, "magnetic_order": "ferromagnetic", "kind_of_order_is_decided_in_this_method": false}, "notes_on_the_results": {"notes": ["Every transition is moved up by 1.23 eV, which makes the least direct gap 4.32 eV, as in HSE06. The band gap in HSE06 is 4.02 eV, and without phonons nothing is absorbed between the two.", "The transition across r²SCAN+U's least direct gap, at the zone-boundary point k = (0.5, 0.5, 0), is weak: its Kane energy 2|p|²/m is 0.03 eV, as a mean over polarisations. The first transition at that point whose mean Kane energy is 1 eV or more lies 2.86 eV higher.", "The polarisations' onsets lie close together: their spread, from where one reaches 1 per μm to where all do, is 0.04 eV.", "Up to 11 eV, the mean ε₂, smoothed by 0.1 eV, has 5 peaks, of which the lowest in energy and the most prominent are 4.2 at 4.7 eV, 4.1 at 5.5 eV, 3.9 at 6.4 eV and 3.6 at 8.5 eV.", "The remaining notes are on the crystal's structure and ground state.", "The magnetic order is undecided, since the lowest states are too close to rank with confidence.", "The gap depends on the order: in r²SCAN+U and on the same k-points, another state, with opposed spins and no net moment, has a gap that is 0.27 eV wider."]}, "run_times": {"this_property": ["HSE06 single point with band energies (12 atoms, 4×4×4 k-mesh, bands at 4 k-points, spin-polarised): 49 s on 16 vCPUs (Intel Xeon).", "r²SCAN+U single point with independent-particle optics (12 atoms, 8×8×8 k-mesh, 85 bands, k·p interpolation between the k-points, spin-polarised): 1.7 min on 16 vCPUs (Intel Xeon).", "r²SCAN+U single point with independent-particle optics (12 atoms, 8×8×8 k-mesh, 1 k-point for the optics, 28 empty bands, spin-polarised): 93 s on 16 vCPUs (Intel Xeon).", "Together these used 65 vCPU-minutes."]}}